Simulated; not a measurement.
{"formula": "Na2BaHfF8", "space_group": "P2/m", "property": "spin–orbit splittings at the band edges", "method": {"name": "r²SCAN with spin–orbit coupling", "program": "dft", "known_error": "In our tests on 11 semiconductors with no atom heavier than tellurium, r²SCAN's split-off energies were typically 5% under the measured ones (in Carrier and Wei, arXiv:cond-mat/0403409), while its gaps are usually too narrow, and its spin splittings have had only one test against measurement (Sakano et al., arXiv:1205.3005)."}, "notes": ["The bands, and so the gap, were made self-consistent with spin–orbit coupling, with no atom moved.", "The crystal has an inversion, which with time reversal keeps every level twofold, so no band's spins are split.", "The remaining notes are on the crystal's structure and ground state.", "The gap of a halide in r²SCAN is typically 25 to 35% too narrow, by our tests."], "values": {"r²SCAN_gap_without_the_coupling_eV": 5.84, "r²SCAN_gap_with_the_coupling_eV": 5.83, "valence_top_at": "Γ", "conduction_bottom_at": "Γ", "valence_spin_splitting_meV": 0, "valence_spin_splitting_coefficient_α_eV_Å": 0, "conduction_spin_splitting_meV": 0, "conduction_spin_splitting_coefficient_α_eV_Å": 0}, "structure": {"cell": {"a": 4.451, "b": 7.736, "c": 5.483, "beta": 90.38}, "sites": [["Na", "2i", 0, 0.2444, 0], ["Ba", "1g", 0.5, 0, 0.5], ["Hf", "1h", 0.5, 0.5, 0.5], ["F", "2m", 0.0285, 0, 0.7586], ["F", "2n", 0.1418, 0.5, 0.7198], ["F", "4o", 0.366, 0.3049, 0.2807]], "relaxed_in": "r²SCAN", "starting_structure": "a calculated one from the Alexandria database"}, "ground_state": {"method": "r²SCAN", "program": "dft", "energy_above_hull_meV_per_atom": 107, "magnetic_order": "none"}, "notes_on_the_results": {"notes": ["Without the coupling, neither edge is a threefold level that lies clear of the other bands, so no split-off energy is given."]}, "run_times": {"this_property": ["r²SCAN+SOC single point with band energies (12 atoms, 48 k-points, with a search for the band edges over many further k-points): 12 s on 16 vCPUs (Intel Xeon)."]}}